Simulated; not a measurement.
{"formula": "MgScGaS4", "space_group": "Pnma", "property": "Bader charges", "method": {"name": "r²SCAN, with Bader's analysis of the density", "program": "our DFT code", "known_error": "In our tests on over 100 crystals, our DFT code's and VASP's mean charges of an element differed by 0.01 e in the median, and by about 0.3 e at most, in perchlorates, where our DFT code's match a calculation with all the electrons."}, "notes": ["A Bader charge is not an oxidation state: in a salt it's usually smaller, and in an alloy it also counts how the atoms share the space.", "Our own script averages the atoms' charges, and gives any maximum of the density on a bond between two like atoms of a non-metal or metalloid to those atoms.", "The remaining notes are on the crystal's structure and ground state.", "The gap in r²SCAN is typically 20 to 30% too narrow, by our tests."], "structure": {"cell": {"a": 12.864, "b": 7.454, "c": 6.085}, "sites": [["Mg", "4c", 0.234, 0.25, 0.4941], ["Sc", "4a", 0, 0, 0], ["Ga", "4c", 0.4098, 0.25, 0.9093], ["S", "4c", 0.0731, 0.25, 0.7494], ["S", "4c", 0.4095, 0.25, 0.2781], ["S", "8d", 0.1657, 0.5101, 0.2437]], "relaxed_in": "r²SCAN", "starting_structure": "a calculated one from the Open Quantum Materials Database"}, "values": {"mean_charges_e": {"Mg": 1.71, "Sc": 1.9, "Ga": 1.32, "S": -1.23}, "mean_basin_volumes_Å3": {"Mg": 6.0, "Sc": 10.0, "Ga": 12.3, "S": 29.4}}, "ground_state": {"method": "r²SCAN", "program": "our DFT code", "energy_above_hull_meV_per_atom": 0, "magnetic_order": "none"}, "run_times": {"this_property": ["Our DFT code, r²SCAN single point with Bader charges (28 atoms, 90 k-points): 18 s on 16 vCPUs (AMD EPYC)."]}}